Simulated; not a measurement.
{"formula": "MnZrO3", "space_group": "R-3", "property": "orbital make-up of the electronic states", "method": {"name": "r²SCAN+U (U = 1.7 eV on Mn), with Löwdin's projections of the states", "program": "our DFT code", "known_error": "In our tests on eleven compounds of Cr to Ni, VASP's U, which acts on other orbitals than our DFT code's, gave the d states 1 to 9 points more of the valence edge, in one made the lowest empty state another band's, and moved the d states' centre up by up to 0.4 eV and the anion's p down by up to 0.6 in the five where those were compared, while another choice of orbitals often changes a share by 10 to 60% of itself."}, "notes": ["Our DFT code projects the states on free atoms' orbitals, made orthogonal by Löwdin's method, and our own script averages over energy, so counts and shares are approximate.", "A shell's centre is the mean energy of the middle 80% of its filled states, over all its element's atoms, and its marks are the means around their 10% and 90% points. Its count includes its share of the bonds, so a formally empty shell has one too.", "What a shell has below the lowest energy that is counted, as in the 2s bands of N, O and F, is left out, so its count can be short.", "Energies are from the valence-band top, and states are counted down to −12 eV. A shell may have gaps between its marks, so its centre is a mean and needn't be a level. Weight in a distant band can pull a mark far out, and the centre too.", "The U lowers the filled states of the shell that it acts on and raises the empty ones, so these figures depend on its size.", "The shares of the highest filled and the lowest empty state are means over any states that are degenerate with them. Those within 0.3 eV can differ, since a flatter band nearby can outweigh that state.", "The rest of the states lies in shells that aren't named, such as most elements' outer s, or in no orbital, as between the atoms. Most metals' empty p shells aren't projected on, so their neighbours' counts and shares take in part of that weight.", "The remaining notes are on the crystal's structure and ground state.", "In our tests on oxides of divalent Mn or Ni, the gap in r²SCAN with a U was mostly too narrow, by up to 1.8 eV.", "r²SCAN+U can choose the wrong magnetic order, or give one to a crystal that really has none."], "caution": "The crystal's structure or ground state is in some doubt; see the notes after the results.", "values": {"filled_shells": {"Mn 3d": {"electrons_per_atom": 5.2, "centre_eV": -2.2, "lower_mark_eV": -4.5, "upper_mark_eV": -0.2}, "Zr 4d": {"electrons_per_atom": 1.8, "centre_eV": -4.04, "lower_mark_eV": -5.3, "upper_mark_eV": -1.6}, "O 2p": {"electrons_per_atom": 5.0, "centre_eV": -3.2, "lower_mark_eV": -5.0, "upper_mark_eV": -1.3}}, "shares_within_0.3_eV_of_the_valence_band_top_percent": {"Mn 3d": 50, "O 2p": 42, "Zr 4d": 4, "the rest": 4}, "shares_within_0.3_eV_of_the_conduction_band_bottom_percent": {"Zr 4d": 71, "O 2p": 12, "Mn 3d": 11, "the rest": 6}, "shares_of_the_highest_filled_state_percent": {"Mn 3d": 48, "O 2p": 46, "Zr 4d": 3, "the rest": 3}, "shares_of_the_lowest_empty_state_percent": {"Zr 4d": 72, "O 2p": 11, "Mn 3d": 10, "the rest": 7}}, "structure": {"cell": {"a": 5.44, "c": 14.436}, "sites": [["Mn", "6c", 0, 0, 0.14], ["Zr", "6c", 0, 0, 0.3551], ["O", "18f", 0.0142, 0.3064, 0.2534]], "relaxed_in": "r²SCAN+U (U = 1.7 eV on Mn)", "starting_structure": "a calculated one from the Materials Project"}, "ground_state": {"method": "r²SCAN+U", "program": "our DFT code", "energy_above_hull_meV_per_atom": 40, "magnetic_order": "antiferromagnetic"}, "notes_on_the_results": {"notes": ["The remaining notes are on the crystal's structure and ground state.", "Another structure of this formula, one from the Materials Project in space group R3c, lies 12 meV per atom below the crystal."]}, "run_times": {"this_property": ["Our DFT code, r²SCAN+U single point with density of states (10 atoms, 6×6×6 k-mesh, 13×13×13 k-mesh for the density of states, spin-polarised): 53 s on 16 vCPUs (AMD EPYC)."]}}